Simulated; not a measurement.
{"formula": "Y3Ag4InS8", "space_group": "R-3m", "property": "lattice thermal conductivity", "of": {"temperature_K": 300}, "method": {"name": "the phonons' Boltzmann equation with three-phonon, four-phonon and isotope scattering, and wave-like tunnelling between branches, on forces from r²SCAN+rVV10", "program": "The DFT code, phono3py 4.13 and FourPhonon 1.3, with our own scripts for the force constants", "known_error": "In our tests near 300 K, some in PBEsol, crystals that were too anharmonic for this method or had imaginary modes came out at 0.3 to 4 times the measured value."}, "notes": ["The crystal is taken as perfectly ordered, and any mixing of its elements on one kind of site, as in a solid solution, would usually lower the conductivity, and greatly if their masses differ widely.", "An element's sites are numbered in the order in which the structure lists them.", "Wavevectors q are in the reciprocal axes of the conventional cell.", "The remaining notes are on the crystal's structure and ground state.", "r²SCAN+rVV10 puts Cu's and Ag's filled d levels too high, so such a compound's gap is typically 0.6 to 1.1 eV too narrow, and can close."], "caution": "Some of these results are doubtful; see the notes after them.", "values": {"conductivity_W_per_m_K": null}, "structure": {"cell": {"a": 7.877, "c": 18.574}, "sites": [["Ag", "3a", 0, 0, 0], ["Ag", "9e", 0.5, 0, 0], ["Y", "9d", 0.5, 0, 0.5], ["In", "3b", 0, 0, 0.5], ["S", "6c", 0, 0, 0.2466], ["S", "18h", 0.1629, 0.8371, 0.5807]], "relaxed_in": "r²SCAN+rVV10", "starting_structure": "a calculated one from the Alexandria database"}, "ground_state": {"method": "r²SCAN+rVV10", "program": "dft", "energy_above_hull_meV_per_atom": 43, "magnetic_order": "none"}, "notes_on_the_results": {"notes": ["The conductivity isn't settled, since at 300 K the calculated widths of its phonons are on average 17.3% of their frequencies, counting none as over 100%, and we trust this perturbation theory only up to 8%. Without four-phonon scattering, whose calculated rates are unsure once they are so high, the mean width would be 10.0%. The fitted force constants give no imaginary phonon.", "The solution itself came to 0.64 W/(m K), as a mean over directions. That and the figures below may be far off, and count as no values. In our tests, crystals that were too anharmonic mostly came out at 0.4 to 0.9 times their measured conductivities, but CuI at 4 times. The force constants were fitted to the forces in 84 randomly displaced supercells, without the long-range forces of Born charges, for which the crystal's gap in r²SCAN+rVV10 is too narrow.", "By direction, the solution came to 0.75 W/(m K) in the plane of a and b, and 0.43 along c.", "The heat capacity is 1.88 MJ/(m³ K). In displacements as large as classical thermal motion's, the cubic forces are 23% of the harmonic ones. The strongest bonds set that figure, which says little of a loosely held atom. Over all the modes, most of which carry little heat, the phonons' widths are on average 17.3% of their frequencies, and would be 10.0% without four-phonon scattering. Four-phonon collisions make 28% of the scattering of those that carry the heat.", "Half of the heat is carried by phonons below 105 cm⁻¹, and nine tenths below 230, in a spectrum that reaches 313. Half is carried by free paths of over 0.57 nm, in modes that hold 8.5% of the heat capacity. Half is carried by phonons that are faster than 1.7 km/s, and half by those that live longer than 0.43 ps. These medians follow whichever modes still carry the heat, so more scattering can raise them.", "By frequency, in steps of 50 cm⁻¹ from zero, the shares of the heat are 29, 16, 29, 9, 12 and 5%. By branch, counted from the lowest at each wavevector, the first 6 carry 7, 9, 5, 1, 5 and 1%, and the other 42 together 72%.", "These are the 8 modes with the largest shares of the heat on this mesh of 441 wavevectors, each with its number of equivalent wavevectors, its frequency, speed and lifetime, and their joint share: branch 2 at q = (1/7, 0, 0), ×6, 17 cm⁻¹, 2.3 km/s, 5.7 ps, 3.9%; branch 5 at q = (1/7, 0, 0), ×6, 32 cm⁻¹, 3.7 km/s, 1.3 ps, 2.3%; branch 1 at q = (0, 1/7, 1/3), ×6, 17 cm⁻¹, 1.9 km/s, 4.6 ps, 1.8%; branch 5 at q = (1/7, 0, 1/3), ×6, 35 cm⁻¹, 3.0 km/s, 1.6 ps, 1.5%; branch 3 at q = (0, 0, 1/3), ×2, 24 cm⁻¹, 3.8 km/s, 2.7 ps, 1.5%; branch 1 at q = (1/7, 0, 1/3), ×6, 19 cm⁻¹, 2.0 km/s, 2.9 ps, 1.2%; branch 2 at q = (1/7, 0, 1/3), ×6, 21 cm⁻¹, 2.4 km/s, 1.5 ps, 0.9%; branch 6 at q = (0, 1/7, 1/3), ×6, 38 cm⁻¹, 3.6 km/s, 0.64 ps, 0.9%. The modes nearest Γ also stand for the longer waves that the mesh misses, so their shares, and those of the lowest frequencies, depend on the mesh. The four-phonon rates are sampled at random, so the lifetime and share of a mode that is scattered mostly that way can be far off.", "It would be 23% higher without four-phonon scattering, the same with one isotope of each element, and the same by relaxation times. Tunnelling between modes gives 61% of it, or 0.39 W/(m K), which is left out of the shares of the heat above. Our own correction for the longest sound waves, which phono3py's mesh samples poorly, gives 2% of the conductivity. In grains of 100 nm, whose walls scatter every phonon, it is 0.63 W/(m K), or 98% as much. That includes 0.39 W/(m K) of tunnelling, which was calculated again with the walls' scattering added to the modes' widths. Of the heat in those grains, tunnelling aside, half is carried below 105 cm⁻¹ and nine tenths below 230, and the lowest three branches carry 20%. With tunnelling, the conductivity within such a grain is 0.74 W/(m K) along a, 0.74 along b and 0.43 along c. Tunnelling isn't calculated again for the mean values without four-phonon scattering and with one isotope of each element, but is held at 0.39 W/(m K).", "By the fitted force constants, the lowest optical mode at Γ is 22 cm⁻¹, with 79% of its kinetic energy on Ag (71% on Ag2) and 12% on Y; and the lowest mode of the waves that double the cell, at q = (0, 1/2, 1), is 29 cm⁻¹, with 86% of its kinetic energy on Ag (86% on Ag2). Under 40 cm⁻¹ the fit can be off by tens of cm⁻¹, and can hide a weak instability. A mode can be low because its atoms are heavy, so these shares needn't show which atom is held most loosely.", "At 300 K its phonons are strongly damped. Heat then also shifts their frequencies, which is left out, and can change the value by a third or more. This cell is nearly made up of copies of a smaller one, whose branches it folds together, so tunnelling's share isn't settled. In our test, on structures that a learned potential relaxed and with its forces, practically pure MgO, Si and AlN in cells of 16 to 64 atoms got 11 to 25% less conductivity than in their own cells, and up to 22% of it counted as tunnelling, against under 1%.", "A separate calculation of its harmonic spectrum, by frozen waves, found no imaginary mode at its own wavevectors.", "The remaining notes are on the crystal's structure and ground state.", "The crystal's relaxation began in space group C2/m with 16 atoms in the primitive cell, and ended within 0.03 Å of the higher symmetry of space group R-3m."]}, "run_times": {"this_property": ["Drawing of randomly displaced supercells: 2 s on 4 vCPUs (AMD EPYC).", "r²SCAN+rVV10 single point, 88 runs: from 21 s (64 atoms, 16 k-points) to 2.7 min (80 atoms, 24 k-points) on 16 vCPUs, summing to 89 min.", "phono3py and FourPhonon, phonon Boltzmann transport with three-phonon scattering and randomly sampled four-phonon processes, after a fit of force constants to given forces (16 atoms, 441 three-phonon q-points): 3.3 min on 16 vCPUs (AMD EPYC).", "Together these used 25 vCPU-hours."]}}